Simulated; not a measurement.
{"formula": "La2CoPdO6", "space_group": "R-3", "property": "effective masses", "method": {"name": "r²SCAN+U without spin–orbit coupling or phonons, as the bare bands' conductivity masses, averaged over each edge's carriers at 300 K", "program": "The DFT code and BoltzTraP2 26.3.1", "known_error": "We have no test on magnets, whose masses depend strongly on the functional and the U."}, "notes": ["A carrier's mass is the harmonic mean over directions.", "The distance to the next band is the least at one k-point, among the states within 0.1 eV of the edge.", "The masses are averaged over magnetic domains.", "The moments are held in their order, which a real crystal may have lost at 300 K. Another order, even of nearly the same energy, can halve or double a heavy mass.", "These masses can depend strongly on the U, and with the same U two codes differed by a quarter in one of our tests. Real carriers in such a crystal may hop as small polarons, which are left out.", "The remaining notes are on the crystal's structure and ground state.", "In our tests on oxides, the gap in r²SCAN with a U missed measured ones by 0.5 eV on average, and was about as often too wide as too narrow.", "r²SCAN+U can choose the wrong magnetic order, or give one to a crystal that really has none."], "structure": {"cell": {"a": 5.663, "c": 13.34}, "sites": [["La", "6c", 0, 0, 0.2508], ["Co", "3a", 0, 0, 0], ["Pd", "3b", 0, 0, 0.5], ["O", "18f", -0.0034, 0.4194, 0.7505]], "relaxed_in": "r²SCAN+U (U = 2.3 eV on Co)", "starting_structure": "a calculated one from the Alexandria database"}, "values": {"electron_mass_mₑ": 2.9, "electron_masses_by_direction_mₑ": {"in the ab plane": 3.1, "along c": 2.6}, "electron_density_of_states_mass_mₑ": 6.3, "effective_density_of_conduction_states_at_300_K_per_cm3": 3.9e+20, "distance_to_the_next_conduction_band_of_its_spin_eV": 0.11, "hole_mass_mₑ": 1.8, "hole_masses_by_direction_mₑ": {"in the ab plane": 1.7, "along c": 2.1}, "hole_density_of_states_mass_mₑ": 2.1, "effective_density_of_valence_states_at_300_K_per_cm3": 7.4e+19, "distance_to_the_next_valence_band_of_its_spin_eV": 0.04}, "ground_state": {"method": "r²SCAN+U", "program": "dft", "energy_above_hull_meV_per_atom": 0, "magnetic_order": "antiferromagnetic"}, "notes_on_the_results": {"notes": ["The magnetic cell is twice as large as the crystal's primitive cell. That folds the bands, so the next band can be the same one, brought from another wavevector."]}, "run_times": {"this_property": ["r²SCAN+U single point with band energies, 5 runs (20 atoms, 200 k-points, spin-polarised): from 59 s (bands at 132 k-points) to 96 s (bands at 320 k-points) on 16 vCPUs (AMD EPYC), summing to 6.7 min.", "BoltzTraP2, band interpolation and Boltzmann transport (20 atoms, 14 bands, 670 irreducible k-points): 16 s on 4 vCPUs (AMD EPYC).", "Together these used 1.8 vCPU-hours."]}}